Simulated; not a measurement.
{"formula": "C9H16N2O6", "space_group": "Cc", "property": "refractive index and optical absorption", "method": {"name": "r²SCAN+rVV10 by independent particles, moved to HSE06's gap, without excitons, local fields, phonons or spin–orbit coupling", "program": "dft", "known_error": "In our tests on 54 crystals with direct gaps over 1.2 eV, it missed the refractive index measured below the gap by 3% on average, while Abbe numbers were about a quarter too high, and absorption near the edge was often only half the measured."}, "notes": ["Local fields would lower the index and the absorption most for light polarised perpendicular to its chains.", "The onsets share the error of HSE06's gap. In our tests on 19 crystals other than halides to which it gave over 6 eV, HSE06 missed the measured gap, mostly an edge of absorption, by 0.65 eV on average, and was usually too narrow.", "The remaining notes are on the crystal's structure and ground state.", "The gap in r²SCAN+rVV10 is typically 20 to 30% too narrow, by our tests."], "caution": "The crystal's structure or ground state is in some doubt; see the notes after the results.", "structure": {"cell": {"a": 5.044, "b": 17.925, "c": 11.905, "beta": 93.26}, "sites": [["C", "4a", 0, 0.0713, 0], ["C", "4a", 0.0157, 0.2981, 0.253], ["C", "4a", 0.0085, 0.4028, 0.1197], ["C", "4a", 0.1434, 0.2609, 0.3593], ["C", "4a", 0.1776, 0.365, 0.2132], ["C", "4a", 0.2144, 0.3179, 0.4508], ["C", "4a", 0.2559, 0.4188, 0.309], ["C", "4a", 0.3971, 0.3772, 0.4074], ["C", "4a", 0.4532, 0.2974, 0.8984], ["H", "4a", 0.0752, 0.1498, 0.8775], ["H", "4a", 0.0336, 0.3449, 0.4769], ["H", "4a", 0.1342, 0.3739, 0.6611], ["H", "4a", 0.0762, 0.4439, 0.3399], ["H", "4a", 0.1619, 0.3161, 0.996], ["H", "4a", 0.2423, 0.0997, 0.3186], ["H", "4a", 0.2436, -0.008, 0.0366], ["H", "4a", 0.3229, 0.2322, 0.3352], ["H", "4a", 0.3062, 0.2899, 0.5245], ["H", "4a", 0.3573, 0.3435, 0.1767], ["H", "4a", 0.3163, 0.1825, 0.7702], ["H", "4a", 0.3121, 0.1418, 0.1446], ["H", "4a", 0.4052, 0.0336, 0.2453], ["H", "4a", 0.3804, 0.4633, 0.278], ["H", "4a", 0.4917, 0.2432, 0.6856], ["H", "4a", 0.5709, 0.0883, 0.3432], ["O", "4a", -0.0123, 0.3729, 0.0235], ["O", "4a", 0.1659, 0.0204, 0.9666], ["O", "4a", 0.2894, 0.2727, 0.9711], ["O", "4a", 0.3821, 0.0389, 0.6422], ["O", "4a", 0.4463, 0.3617, 0.8618], ["O", "4a", 0.4445, 0.4217, 0.5986], ["N", "4a", 0.419, 0.0861, 0.2821], ["N", "4a", 0.4709, 0.1436, 0.2011]], "relaxed_in": "r²SCAN+rVV10", "starting_structure": "a measured one from the Crystallography Open Database"}, "values": {"refractive_index_at_long_wavelengths": 1.59, "electronic_permittivity": 2.54, "refractive_index_at_589_nm": 1.61, "refractive_index_at_589_nm_by_polarisation": {"at 24° from a": 1.56, "along b": 1.62, "at 20° from c": 1.64}, "birefringence_at_long_wavelengths": 0.083, "birefringence_at_589_nm": 0.088, "abbe_number": 65, "onset_of_direct_absorption_at_1_per_μm_eV": 6.63, "onset_above_band_gap_eV": 0.09, "onset_of_direct_absorption_at_10_per_μm_eV": 7.57, "direct_absorption_at_589_nm_per_μm": 0, "efficiency_of_an_ideal_solar_cell_0.5_μm_thick_by_direct_absorption_percent": 0.0}, "ground_state": {"method": "r²SCAN+rVV10", "program": "dft", "energy_above_hull_meV_per_atom": 141, "magnetic_order": "none"}, "notes_on_the_results": {"notes": ["Every transition is moved up by 1.32 eV, which makes the least direct gap 6.57 eV, as in HSE06. The band gap in HSE06 is 6.54 eV, and without phonons nothing is absorbed between the two.", "The transition across r²SCAN+rVV10's least direct gap, at Γ, is weak: its Kane energy 2|p|²/m is 0.03 eV, as a mean over polarisations. The first transition at that point whose mean Kane energy is 1 eV or more lies 1.19 eV higher.", "The polarisations' onsets lie close together: their spread, from where one reaches 1 per μm to where all do, is 0.07 eV.", "Up to 14 eV, the mean ε₂, smoothed by 0.1 eV, has peaks of 0.91 at 7.7 eV, 2.7 at 8.4 eV and 1.9 at 9.9 eV.", "The remaining notes are on the crystal's structure and ground state.", "Its volume ends 6% smaller and its cell's a ends 7% shorter than in the measured structure from which it began. The calculation leaves out thermal and zero-point expansion."]}, "run_times": {"this_property": ["HSE06 single point with band energies (66 atoms, 12 k-points, bands at 4 k-points): 40 s on 16 vCPUs (AMD EPYC).", "r²SCAN+rVV10 single point with independent-particle optics (66 atoms, 45 k-points, 241 bands, k·p interpolation between the k-points): 63 s on 16 vCPUs (AMD EPYC).", "r²SCAN+rVV10 single point with independent-particle optics (66 atoms, 45 k-points, 1 k-point for the optics, 100 empty bands): 32 s on 16 vCPUs (AMD EPYC).", "Together these used 36 vCPU-minutes."]}}